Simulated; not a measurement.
{"formula": "CaLa2RhO6", "space_group": "P2_1/c", "property": "relaxed structure and formation energy", "method": {"name": "r²SCAN", "program": "dft", "known_error": "On oxides and halides in our tests, it missed measured formation enthalpies by 0.07 eV per atom and volumes by 1% on average. Its competing phases and elements may have used one too. Put on one zero, their energies agreed within 0.13 meV per atom in nine of ten, but about one magnetic run in fifty ended in another state."}, "notes": ["A learned potential took the relaxation's first steps, and DFT finished it. No distortion of lower symmetry was looked for, except any that an order of spins or orbitals brings, so the crystal may be unstable against one.", "The hull is built from a list of measured and predicted phases of these elements, in the same method. Most of those were relaxed by a learned potential and then loosely by DFT, which in a few left the potential's cell as it was.", "In our tests the cohesive energies of 22 transition metals missed by 0.4 eV per atom on average, and a compound carries its elements' errors in proportion.", "A label such as O1 counts that element's sites, in the structure's order.", "The formation energy is relative to fcc Ca, double hcp La, fcc Rh and O₂ molecules.", "Our list of phases has no other structure of this formula, so none was compared.", "The calculation leaves out spin–orbit coupling, which is strong on Rh, and can change or remove the moments, and with them the order and any gap.", "r²SCAN can choose the wrong magnetic order, or give one to a crystal that really has none."], "caution": "Some of these results are doubtful; see the notes after them.", "values": {"formation_energy_eV_per_atom": -2.808, "energy_above_hull_meV_per_atom": 2, "cohesive_energy_eV_per_atom": 6.05, "band_gap_eV": 0.2, "gap_is_direct": true, "least_direct_gap_eV": 0.2, "density_g_per_cm3": 6.29, "volume_Å3_per_atom": 13.65, "magnetic_order": "ferromagnetic", "kind_of_order_is_decided_in_this_method": true, "net_moment_μB_per_formula_unit": 1.0, "dimensions_of_bonding": 3, "is_polar": false, "nearest_neighbours_Å": {"Rh–O": 1.99, "Ca–O": 2.27, "La–O": 2.4}, "neighbours": {"Ca": "6 O (4 at 2.27 and 2 at 2.28 Å) [CaO₆ octahedron, angles 86 to 94°]", "La": "8 O at 2.40 to 2.92 Å [1 more O at 3.40 Å]", "Rh": "6 O (4 at 1.99 and 2 at 2.06 Å) [RhO₆ octahedron]", "O1": "1 Rh at 1.99 Å, 1 Ca at 2.27 Å and 2 La at 2.40 and 2.49 Å", "O2": "1 Rh at 1.99 Å, 1 Ca at 2.28 Å and 3 La (1 at 2.43, 1 at 2.69 and 1 at 2.90 Å)", "O3": "1 Rh at 2.06 Å, 1 Ca at 2.27 Å and 3 La (1 at 2.41, 1 at 2.63 and 1 at 2.92 Å)"}, "shortest_distances_of_other_pairs_Å": {"La–Rh": 3.32, "Ca–La": 3.32, "La–La": 3.97}, "lowest_mixture_of_other_formulas": [{"formula": "La5Rh2O12", "space_group": "C2/m", "share_of_atoms": 0.633, "formation_energy_eV_per_atom": -2.791, "structure_is_from": "Alexandria"}, {"formula": "CaO", "space_group": "Fm-3m", "share_of_atoms": 0.2, "formation_energy_eV_per_atom": -3.219, "structure_is_from": "the Materials Project"}, {"formula": "LaRhO3", "space_group": "Pnma", "share_of_atoms": 0.167, "formation_energy_eV_per_atom": -2.389, "structure_is_from": "the Materials Project"}], "energy_above_that_mixture_meV_per_atom": 2}, "structure": {"cell": {"a": 5.667, "b": 5.949, "c": 9.815, "beta": 124.4}, "sites": [["Ca", "2a", 0, 0, 0], ["La", "4e", 0.2678, 0.0577, 0.7502], ["Rh", "2d", 0.5, 0, 0.5], ["O", "4e", 0.1616, 0.0413, 0.2697], ["O", "4e", 0.2683, 0.6859, 0.0514], ["O", "4e", 0.3805, 0.214, 0.0638]], "relaxed_in": "r²SCAN", "before_relaxation": {"source": "a calculated one from the Alexandria database", "space_group": "P2_1/c", "cell": {"a": 5.697, "b": 5.98, "c": 9.942, "beta": 124.36}, "sites": [["Ca", "2a", 0, 0, 0], ["La", "4e", 0.2659, 0.0596, 0.7484], ["Rh", "2d", 0.5, 0, 0.5], ["O", "4e", 0.1533, 0.0464, 0.2671], ["O", "4e", 0.2657, 0.6846, 0.0552], ["O", "4e", 0.3866, 0.2146, 0.0642]]}}, "notes_on_the_results": {"notes": ["Through its 6 O, Ca shares faces with 2 La, edges with 4 La, and corners with 2 La and 6 Rh. Through its 8 O, La shares faces with 1 Ca and 1 Rh, edges with 2 Ca, 4 La and 2 Rh, and corners with 1 Ca, 6 La and 1 Rh. Through its 6 O, Rh shares faces with 2 La, edges with 4 La, and corners with 6 Ca and 2 La.", "The band gap is direct, at the zone-boundary point k = (0.5, 0, 0). Both edges of the gap belong to the minority spin. The conduction bands are as low at Γ, to within 0.01 eV. Here k is in the reciprocal axes of the conventional cell.", "Without a U, the gap in r²SCAN of a compound with moments on an open d shell can be several times too narrow."]}, "run_times": {"relaxation_and_ground_state": ["The learned potential PET-MAD, first guess at the structure, which DFT may not use (20 atoms): 11 s on 4 vCPUs (Intel Xeon).", "r²SCAN single point, 2 runs (20 atoms): 21 s (72 k-points, light settings) and 35 s (36 k-points, spin-polarised) on 4 vCPUs.", "r²SCAN single point, 18 runs (spin-polarised): from 10 s (20 atoms, 72 k-points, light settings) to 2.2 min (80 atoms, 48 k-points) on 16 vCPUs (AMD EPYC), summing to 11 min.", "r²SCAN relaxation (20 atoms, 72 k-points, spin-polarised, 13 steps): 69 s on 16 vCPUs (AMD EPYC).", "r²SCAN single point with band energies, 3 runs (20 atoms, 192 k-points, spin-polarised): from 30 s (bands at 22 k-points) to 67 s (bands at 160 k-points) on 16 vCPUs (AMD EPYC), summing to 2.1 min.", "Together these used 3.9 vCPU-hours."]}}